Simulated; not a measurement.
{"formula": "TlPb2LaS4", "space_group": "P2/m", "property": "effective masses", "method": {"name": "r²SCAN+rVV10 without spin–orbit coupling or phonons, as the bare bands' conductivity masses, averaged over each edge's carriers at 300 K", "program": "The DFT code and BoltzTraP2 26.3.1", "known_error": "Without spin–orbit coupling, masses in compounds of Tl, Pb, Bi, Po or At can be far off, and in our tests on two lead chalcogenides were about four times the measured ones or more."}, "notes": ["A carrier's mass is the harmonic mean over directions.", "The distance to the next band is the least at one k-point, among the states within 0.1 eV of the edge.", "Spin–orbit coupling on its heavy atoms can change the masses markedly.", "Coordinates of k are in the reciprocal axes of the conventional cell.", "The remaining notes are on the crystal's structure and ground state.", "The ground state's two gaps alone don't show whether spin–orbit coupling has inverted the bands.", "Without spin–orbit coupling, the gap in r²SCAN+rVV10 of a compound of Pb, Bi or Po can be far wider than the real one, as it is in PbTe and Bi₂Te₃.", "With spin–orbit coupling a gap in r²SCAN+rVV10 is usually too narrow, unless the bands are inverted, so it needn't be nearer the real one than the gap without."], "caution": "Some of these results are doubtful; see the notes after them.", "structure": {"cell": {"a": 7.292, "b": 4.243, "c": 7.38, "beta": 108.7}, "sites": [["Tl", "1a", 0, 0, 0], ["Pb", "1e", 0.5, 0.5, 0], ["Pb", "1g", 0.5, 0, 0.5], ["La", "1f", 0, 0.5, 0.5], ["S", "2m", 0.245, 0, 0.734], ["S", "2n", 0.2551, 0.5, 0.2715]], "relaxed_in": "r²SCAN+rVV10", "starting_structure": "a calculated one from the Alexandria database"}, "values": {"electron_mass_mₑ": 0.66, "electron_masses_by_direction_mₑ": {"along b": 0.35, "at 10° from [101]": 0.82, "at 11° from [10−1]": 2.3}, "electron_density_of_states_mass_mₑ": 1.4, "effective_density_of_conduction_states_at_300_K_per_cm3": 4.2e+19, "conduction_bottom_at": "near k = (0.24, 0, 0.18)", "distance_to_the_next_conduction_band_eV": 0.1, "hole_mass_mₑ": 0.26, "hole_masses_by_direction_mₑ": {"along b": 0.19, "at 7° from [101]": 0.27, "at 7° from [10−1]": 0.37}, "hole_density_of_states_mass_mₑ": 0.25, "effective_density_of_valence_states_at_300_K_per_cm3": 3.1e+18, "valence_top_at": "Γ", "distance_to_the_next_valence_band_eV": 1.74}, "ground_state": {"method": "r²SCAN+rVV10", "program": "dft", "energy_above_hull_meV_per_atom": 58, "magnetic_order": "none"}, "notes_on_the_results": {"notes": ["Spin–orbit coupling may invert these bands, which would make these masses false."]}, "run_times": {"this_property": ["r²SCAN+rVV10 single point with band energies, 5 runs (8 atoms, 120 k-points): from 8 s (bands at 248 k-points) to 15 s (bands at 320 k-points) on 16 vCPUs (Intel Xeon), summing to 56 s.", "r²SCAN+rVV10 single point with band energies (8 atoms, 120 k-points, bands at 1 k-point): 8 s on 4 vCPUs (Intel Xeon).", "BoltzTraP2, band interpolation and Boltzmann transport (8 atoms, 4 bands, 569 irreducible k-points): 5 s on 4 vCPUs (AMD EPYC).", "Together these used 16 vCPU-minutes."]}}